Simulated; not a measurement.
{"formula": "Zn4SeS3", "space_group": "P-43m", "property": "a dopant's or impurity's charge states, levels and formation energy", "of": {"defect": "Cl on Se's site"}, "series": ["Guests on Se's site in Zn4SeS3 (P-43m)", "Cl on Se's site in different crystals"], "results": {"r²SCAN": {"method": {"name": "r²SCAN supercell at one k-point, searched from several starting structures in PBEsol, corrected for its size, and set against HSE06's band edges, with the energies of the states that are stable or nearly so from a larger supercell of 96 atoms", "program": "VASP 6.6.1 for the supercells and the alignment of the band edges, and our DFT code for the host's permittivities, gap in HSE06 and competing phases, with our own scripts for the search, the relaxations and the size correction", "known_error": "As it's run here, 16 levels of single donors were 0.12 eV from measured ones on average, or 39% of their mean depth. It gave no value for 4 more, which may be the harder ones. The tests of the method as it's run here weren't blind: the calculation, and our rules for which values count, were refined after results on those cases had been seen, though nothing was fitted to them. With earlier builds and no larger supercell, a blind test missed our pass mark on 20 donors, whose depths were 0.15 eV from measured ones on average (75% of the mean depth). Formation energies were checked only for 8 interstitial 3d metals in Si, and were 0.43 eV (16%) from measured ones on average, and mostly too low.", "formation_energies": "They are VASP's, all lowered by 0.04 eV, which is our DFT code's difference from it on single points at a charge of +1, each with its own elements. That is because VASP's PAW files here are lighter."}, "values": {"host_band_gap_in_HSE06_eV": 3.03, "stable_charges": [1, 0], "transition_levels": [{"charges": "+1/0", "rests_on": "a hydrogen-like model with r²SCAN's band mass", "above_valence_band_eV": 3.0, "below_conduction_band_eV": 0.03, "kind": "shallow donor"}], "formation_energy_with_fermi_level_at_valence_band_top_eV": {"+1": -1.32, "0": 1.68, "-1": 4.84}, "formation_energy_with_fermi_level_in_mid_gap_eV": 0.19, "growth_for_these_energies": {"favours_the_defect": "most", "chemical_potentials_from_elements_at_0_K_eV": {"Cl": -2.07, "Se": -1.7}, "in_equilibrium_with": ["the phases into which the crystal would decompose, in its place", "elemental Zn", "solid ZnSe from the Materials Project", "solid ZnCl₂ from the Materials Project"]}}, "bader_charges": {"method": "Bader's partition of r²SCAN's density in our DFT code, on VASP's structures and spins, in units of e. They are usually much smaller than formal charges.", "by_the_cell's_charge": {"+1": {"guest": -0.65, "atom_that_it_replaces": -0.84, "nearest_neighbours": [{"element": "Zn", "count": 4, "mean_charge": 1.0, "in_the_perfect_crystal": 0.93}]}}}, "second_code": {"method": "Our DFT code repeated the stable states in r²SCAN as single points on VASP's structures and spins, with its own PAW files and its own energies of the elements. It then searched each for a lower electronic state, with the spin free and the atoms held. The structures, the band edges, any change in a larger supercell and any hydrogen-like estimate are taken from the first calculation, so those aren't checked.", "formation_energy_from_the_elements_in_mid_gap": {"VASP_eV": -0.13, "dft_eV": -0.18, "difference_as_percent": -34.1}, "search_by_charge": {"+1": "It found no state more than 0.05 eV lower."}}}, "HSE06": {"method": {"name": "HSE06 supercell at one k-point, with the atoms relaxed from where r²SCAN left them after a search in PBEsol, and corrected for its size, with r²SCAN's changes of energy in a larger supercell of 96 atoms", "program": "Our DFT code, after the semilocal runs in VASP 6.6.1, with our own scripts for the search, the relaxations and the size correction", "known_error": "As it's run here, 19 levels of single donors were 0.10 eV from measured ones on average, or 32% of their mean depth. It gave no value for 1 more, which may be the harder ones. The tests of the method as it's run here weren't blind: the calculation, and our rules for which values count, were refined after results on those cases had been seen, though nothing was fitted to them. With an earlier build of VASP, no larger supercell and the atoms held, a blind test missed our pass mark on 20 donors, whose depths were 0.13 eV from measured ones on average (59% of the mean depth)."}, "values": {"host_band_gap_eV": 3.03, "stable_charges": [1, 0], "transition_levels": [{"charges": "+1/0", "rests_on": "a hydrogen-like model with r²SCAN's band mass", "above_valence_band_eV": 3.0, "below_conduction_band_eV": 0.03, "kind": "shallow donor"}]}}, "DD-RSH-CAM": {"method": {"name": "DD-RSH-CAM supercell at one k-point, with the atoms relaxed from where r²SCAN left them after a search in PBEsol, and corrected for its size, with r²SCAN's changes of energy in a larger supercell of 96 atoms", "program": "Our DFT code, after the semilocal runs in VASP 6.6.1, with our own scripts for the search, the relaxations and the size correction", "known_error": "As it's run here, 20 levels of single donors were 0.15 eV from measured ones on average, or 50% of their mean depth, and mostly too deep. The tests of the method as it's run here weren't blind: the calculation, and our rules for which values count, were refined after results on those cases had been seen, though nothing was fitted to them. With an earlier build of VASP, no larger supercell and the atoms held, a blind test missed our pass mark on 17 donors, whose depths were 0.19 eV from measured ones on average (79% of the mean depth)."}, "values": {"host_band_gap_eV": 3.71, "stable_charges": [1, 0, -1], "transition_levels": [{"charges": "+1/0", "rests_on": "a hydrogen-like model with r²SCAN's band mass", "above_valence_band_eV": 3.67, "below_conduction_band_eV": 0.03, "kind": "shallow donor"}, {"charges": "0/-1", "above_valence_band_eV": 3.7, "below_conduction_band_eV": 0.0}]}}}, "agreement": "The functionals r²SCAN, HSE06 and DD-RSH-CAM agree that this defect can turn positive (a donor level), but not on whether it can also turn negative (an acceptor level): in r²SCAN and HSE06 it is stable at a charge of +1 and 0; in DD-RSH-CAM at +1, 0 and −1. A level counts here however deep it is, and needn't dope the crystal. The one level that can be compared is (+1/0): r²SCAN, HSE06 and DD-RSH-CAM make it shallow by the same hydrogen-like model, and differ by under 1% of the gap. These results aren't independent: the hybrids start from r²SCAN's structures and spins, or from each other's, and try no other charge, and r²SCAN takes HSE06's band edges.", "formation_energy_from_the_elements_in_mid_gap": {"about": "The guest comes from its element at 0 K, and any atom that it replaces returns to its own, so no compound limits their chemical potentials. The Fermi level is in the middle of HSE06's gap, and each method has its own lowest charge there. The elements have r²SCAN's structures and magnetic orders in each method, but for weak moments and moves worth under 0.05 eV, and any change that r²SCAN found in a larger supercell is added in each. Unless it's noted otherwise, the r²SCAN and rev-vdW-DF2 values are VASP's, shifted by our DFT code's difference from it on single points in r²SCAN. The HSE06 value comes from the same code and supercells as its levels, with no dispersion forces. The rev-vdW-DF2 value comes from single points in VASP on r²SCAN's structures and spins, at each charge within 0.5 eV of the lowest in r²SCAN. HSE06's and rev-vdW-DF2's formation energies haven't been checked against measurements.", "r²SCAN": {"program": "VASP, shifted towards our DFT code", "charge": 1, "energy_eV": -0.18}, "HSE06": {"program": "our DFT code", "charge": 1, "energy_eV": -0.09, "by_charge_with_fermi_level_at_valence_band_top_eV": {"+1": -1.61}}, "rev-vdW-DF2": {"program": "VASP, shifted towards our DFT code", "charge": 1, "energy_eV": -0.31}, "agreement": {"on_the_sign": "too near zero to tell", "spread_eV": 0.22, "spread_as_percent_of_the_mean_size": 114}}, "explaining_quantities": {"about": "These are for the first supercell, and the charges that came out stable, except those whose energy is only an estimate. Each functional relaxes from the last one's structure, and stops once it's predicted to gain under 8 meV more (16 in r²SCAN, after its first step), so distances may be a few hundredths of an Å off its own minimum, or still the last one's. One k-point can split bonds that should be equal, by as much as 6% for a soft centre in a narrow gap, and so a splitting of that size doesn't show a real distortion. A guest's move off its site may be false too. Orbitals are Kohn–Sham ones at the supercell's one k-point, which misses the band edges, and count from that functional's own valence-band top with no correction for the cell's charge, so they aren't transition levels. The nearest atoms needn't all be bonded.", "host_band_edges_on_r²SCAN's_structure_with_the_mean_potentials_aligned": {"r²SCAN": {"valence_band_top_eV": 0.0, "conduction_band_bottom_eV": 2.4}, "HSE06": {"valence_band_top_eV": -0.42, "conduction_band_bottom_eV": 2.62}}, "host_static_permittivity_in_r²SCAN_principal_values": [8.8, 8.8, 8.8], "r²SCAN": {"moments_and_shares": "within VASP's atomic spheres", "nearest_atoms_of_the_replaced_atom_Å": {"Zn": [2.42, 2.42, 2.42, 2.42]}, "by_charge": {"+1": {"no_atom_moved_in_this_functional": true, "nearest_atoms_Å": {"Zn": [2.54, 2.55, 2.57, 2.57]}, "guest_off_its_site_Å": 0.01, "largest_move_of_a_host_atom_Å": 0.14, "the_cell's_moment_μB": 0, "highest_filled_orbital": {"eV": -0.55, "percent_on_the_guest": 0}, "lowest_empty_orbital": {"eV": 3.55, "percent_on_the_guest": 2}}}}, "HSE06": {"moments_and_shares": "Hirshfeld's and Voronoi's, in our DFT code", "nearest_atoms_of_the_replaced_atom_Å": {"Zn": [2.42, 2.42, 2.42, 2.42]}, "by_charge": {"+1": {"no_atom_moved_in_this_functional": true, "nearest_atoms_Å": {"Zn": [2.54, 2.55, 2.57, 2.57]}, "guest_off_its_site_Å": 0.01, "largest_move_of_a_host_atom_Å": 0.14, "the_cell's_moment_μB": 0, "highest_filled_orbital": {"eV": -0.57, "percent_on_the_guest": 0}, "lowest_empty_orbital": {"eV": 4.23, "percent_on_the_guest": 1}}}}, "DD-RSH-CAM": {"moments_and_shares": "Hirshfeld's and Voronoi's, in our DFT code", "nearest_atoms_of_the_replaced_atom_Å": {"Zn": [2.42, 2.42, 2.42, 2.42]}, "by_charge": {"+1": {"nearest_atoms_Å": {"Zn": [2.52, 2.52, 2.53, 2.53]}, "guest_off_its_site_Å": 0.0, "largest_move_of_a_host_atom_Å": 0.11, "the_cell's_moment_μB": 0, "highest_filled_orbital": {"eV": -0.55, "percent_on_the_guest": 0}, "lowest_empty_orbital": {"eV": 4.93, "percent_on_the_guest": 1}}, "-1": {"nearest_atoms_Å": {"Zn": [2.29, 2.3, 2.77, 2.98]}, "guest_off_its_site_Å": 0.78, "largest_move_of_a_host_atom_Å": 1.04, "the_cell's_moment_μB": 0, "highest_filled_orbital": {"eV": 2.07, "percent_on_the_guest": 8}, "lowest_empty_orbital": {"eV": 4.99, "percent_on_the_guest": 0}}}}}, "structure": {"host": {"relaxed_in": "r²SCAN", "relaxed_by": "our DFT code", "cell": {"a": 5.459}, "sites": [["Zn", "4e", 0.2564, 0.2564, 0.2564], ["Se", "1a", 0, 0, 0], ["S", "3c", 0, 0.5, 0.5]], "starting_structure": "an ordered model of a disordered alloy, made by putting other elements into a structure from the Materials Project or the Crystallography Open Database and relaxing it with the learned potential PET-OMat"}, "defect_in_r²SCAN": {"supercell_vectors_Å": [[-5.459, -5.459, 5.459], [-5.459, 5.459, 5.459], [-5.459, 0.0, -10.918]], "the_16_nearest_atoms_from_the_guest_by_charge_Å": {"+1": [["Zn", 1.47, -1.46, -1.47], ["Zn", -1.48, -1.46, 1.48], ["Zn", -1.48, 1.48, -1.48], ["Zn", 1.48, 1.49, 1.48], ["S", 0.01, -2.7, 2.72], ["S", -0.01, -2.71, -2.72], ["S", 2.72, -2.71, 0.01], ["S", -2.72, -2.71, -0.01], ["S", 2.72, -0.01, 2.72], ["S", -2.72, 0.0, -2.72], ["S", 0.01, 2.73, -2.72], ["S", -0.02, 2.73, 2.72], ["S", 2.72, 0.02, -2.73], ["S", -2.72, 2.73, 0.02], ["S", 2.72, 2.73, -0.02], ["S", -2.72, 0.02, 2.73]]}}}, "notes": {"on all the methods": ["Charges from +1 to −1 were calculated, in a supercell of 48 atoms whose images lie 9.5 Å apart. There, at one mean-value k-point, away from Γ, VASP relaxed 35 defect structures with PBEsol, and then, with r²SCAN, the best at each charge that the defect held. A relaxation stops, often at its first step in the second functional, once it is predicted to gain under 4 meV more in the first or 8 meV in the second (16 after its first step), and that gain is counted. One that runs out of steps may have up to 50 meV left. The size correction (after Kumagai and Oba) uses a static permittivity of 8.8. Of the structures in PBEsol, 20 began from random distortions, at charges of +1, 0 and −1. Where PBEsol left other forms near the best there, the lowest few were relaxed in r²SCAN too. Last, three in PBEsol began from the best structure of a nearby charge. That stage found no clearly lower state that is counted.", "Only the nearest neighbours are listed, so longer bonds may be left out.", "Every value leaves out spin–orbit coupling, which in r²SCAN narrows the host's gap by 0.05 eV (2%).", "The host was relaxed with its symmetry kept. On a coarser k-mesh that both codes took, VASP's gap with the supercell's PAW files differs from our DFT code's in HSE06 by −0.020 eV (−0.7%), and in DD-RSH-CAM by −0.018 eV (−0.5%).", "DD-RSH-CAM's share of exact exchange comes from the electronic permittivity in r²SCAN, and wasn't made self-consistent. Fitted to the screening in the random-phase approximation on r²SCAN's bands, its inverse range is 1.28 Å⁻¹.", "The search can still miss a lower structure. In 91 settled defects of a random sample, twelve further random starting structures at each charge that they held lowered the least energy at some Fermi level by over 0.1 eV in 11, in r²SCAN's first supercell. The median of those falls was 0.4 eV (17% of the gap), and the largest 1.9 eV. Counting unstable charges too, 27 of 424 states fell by over 0.1 eV. This record's values include no such further random structures.", "To scale any error here, 0.1 eV is 3.3% of this crystal's gap in HSE06. The tests and other runs of ours that the methods' notes cite mostly used earlier builds of the programs."], "on r²SCAN": ["Aligned by the mean electrostatic potential, HSE06's valence-band top lies 0.42 eV below r²SCAN's, and its conduction-band bottom 0.22 eV above r²SCAN's, whose gap is 2.40 eV with the supercell's settings. Unless it is said below, a deep level stays put while those edges move, so its depth changes by that edge's shift.", "With r²SCAN, VASP also relaxed the states that are stable or nearly so in a larger supercell, of 96 atoms whose images lie 13.4 Å apart, and corrected them likewise. That changed their energies by −0.02 eV at +1 and −0.06 eV at −1. The results include those changes, while the structures are the first cell's. Any other charge takes the change of the nearest one that was repeated. Counting from the valence-band top, the first cell alone gave (+1/0) shallow, about 0.034 eV from the conduction-band bottom by a hydrogen-like model.", "The level (+1/0) is shallow: no deeper state of its electron was found by a search that began in PBEsol, and a hydrogen-like model with a calculated band mass of 0.19 free-electron masses binds it by roughly 0.034 eV. No negative state was found to be stable in the gap (though the crossing (+1/−1) lies only 0.05 eV inside the conduction band).", "At a charge of +1, it has 4 Zn at 2.54 to 2.57 Å, where Se had 4 Zn at 2.42 Å.", "At a charge of −1 it or the atoms near it can rearrange, but the best such structure that was found misses being stable by 0.13 eV where it comes nearest: it has 3 Zn at 2.30 to 2.78 Å, where Se had 4 Zn at 2.42 Å (of which 1 Zn is now 2.97 Å away), and lies 0.7 Å off the site, and one Zn atom has moved 1.1 Å off its site.", "These energies put the crystal 8 meV per atom above its competing phases of other formulas, which is within the functional's error, so it is taken as level with them, which narrows the chemical potentials' range or fixes them.", "Cl₂ is taken as no richer than at 1000 K and 1 bar, and all else is at 0 K. With the Fermi level less than 1.32 eV above the valence-band top its energy is below zero, so it would form until it had pushed the Fermi level back.", "HSE06 often makes so wide a gap too narrow, by a few tenths of an eV or, in the widest, by over 2 eV, so levels may lie further from one edge or both than is given, and one just inside the true gap may be missed. The edges' error also passes into the formation energies of charged states, and of those with a shallow or localised carrier.", "The chemical potentials rest on energies at 0 K in r²SCAN, by our DFT code, of the elements, the host and any competing phases, each relaxed within its symmetry and searched for lower magnetic states in small cells. Those phases were picked from lists of known and predicted crystals by earlier calculations and learned potentials' estimates, so one may have been missed. Unmeasured cells that seem to be only the host with a little of the guest weren't counted."], "on HSE06": ["Our DFT code then relaxed the perfect cell and three of the defect's structures in HSE06, on the same lattice. The perfect cell's atoms hardly moved. The valence-band top and the gap of 3.03 eV are HSE06's by our DFT code for the crystal's own cell, whose atoms were relaxed likewise, but on a k-mesh and with its symmetry kept. That hardly changed the gap.", "At each structure's end our DFT code searched for a lower electronic state, with the net spin free. The atoms were held in that search, so it can miss a state that is lower only once they have moved. For the states that count it found none more than 0.03 eV lower.", "With r²SCAN, VASP also relaxed the states that are stable or nearly so in a larger supercell, of 96 atoms whose images lie 13.4 Å apart, and corrected them likewise. That changed their energies by −0.02 eV at +1 and −0.06 eV at −1. HSE06 wasn't run in that cell, and its energies at those charges are given the same changes. Any other charge takes the change of the nearest one that was repeated.", "As the Fermi level rises through the gap, the defect's charge goes from +1 to 0. (+1/0) is shallow: no deeper state of its electron was found, and a hydrogen-like model with a calculated band mass of 0.19 free-electron masses binds it by roughly 0.034 eV. No negative state was found to be stable in the gap (though the crossing (+1/−1) lies only 0.15 eV inside the conduction band).", "Counting from the valence-band top, the study from r²SCAN's energies, in the same gap, has (+1/0) shallow, about 0.034 eV from the conduction-band bottom by a hydrogen-like model.", "At a charge of +1, it has 4 Zn at 2.54 to 2.57 Å, where Se had 4 Zn at 2.42 Å.", "At a charge of −1 it can rearrange, but the best such structure that was found misses being stable by 0.34 eV where it comes nearest: it has 3 Zn at 2.30 to 2.80 Å, where Se had 4 Zn at 2.42 Å (of which 1 Zn is now 3.00 Å away), and lies 0.7 Å off the site, and one Zn atom has moved 1.1 Å off its site.", "The defect's own relaxation in HSE06 gained 0.00 eV at +1, 0.00 eV at 0 and 0.01 eV at −1.", "A shallow level's depth isn't the hybrid's own, since the model takes the mass and permittivity that the study in r²SCAN used. HSE06 often makes so wide a gap too narrow, by a few tenths of an eV or, in the widest, by over 2 eV, so levels may lie further from one edge or both than is given, and one just inside the true gap may be missed."], "on DD-RSH-CAM": ["Our DFT code then relaxed the perfect cell and three of the defect's structures in DD-RSH-CAM, on the same lattice. The perfect cell's atoms hardly moved. The valence-band top and the gap of 3.71 eV are DD-RSH-CAM's by our DFT code for the crystal's own cell, whose atoms were relaxed likewise, but on a k-mesh and with its symmetry kept. That widened the gap by 0.01 eV. DD-RSH-CAM's share of exact exchange falls from 100% at short range to 18% at long range, which is the inverse of the crystal's electronic permittivity, and is half way between at 0.4 Å.", "At each structure's end our DFT code searched for a lower electronic state, with the net spin free. The atoms were held in that search, so it can miss a state that is lower only once they have moved. For the states that count it found none more than 0.03 eV lower.", "With r²SCAN, VASP also relaxed the states that are stable or nearly so in a larger supercell, of 96 atoms whose images lie 13.4 Å apart, and corrected them likewise. That changed their energies by −0.02 eV at +1 and −0.06 eV at −1. DD-RSH-CAM wasn't run in that cell, and its energies at those charges are given the same changes. Any other charge takes the change of the nearest one that was repeated.", "As the Fermi level rises through the gap, the defect's charge goes from +1 to 0, then −1. (+1/0) is shallow: no deeper state of its electron was found, and a hydrogen-like model with a calculated band mass of 0.19 free-electron masses binds it by roughly 0.034 eV. (0/−1) lies 3.70 eV above the valence-band top and 0.00 eV below the conduction-band bottom.", "Counting from the valence-band top, the study from r²SCAN's energies, in HSE06's gap of 3.0 eV, has (+1/0) shallow, about 0.034 eV from the conduction-band bottom by a hydrogen-like model.", "At a charge of +1, it has 4 Zn at 2.53 Å, where Se had 4 Zn at 2.42 Å. At a charge of −1, it has 3 Zn at 2.29 to 2.77 Å, where Se had 4 Zn at 2.42 Å (of which 1 Zn is now 2.98 Å away), and lies 0.8 Å off the site, and one Zn atom has moved 1.0 Å off its site.", "The defect's own relaxation in DD-RSH-CAM gained 0.01 eV at +1, 0.02 eV at 0 and 0.05 eV at −1.", "A shallow level's depth isn't the hybrid's own, since the model takes the mass and permittivity that the study in r²SCAN used. The level (0/−1) lies so near the conduction-band bottom that the charge −1 may not be stable."]}, "run_times": ["HSE06 single point, with a search for lower states, in our DFT code (48 atoms): 348 s on 8 vCPUs (Intel Xeon).", "HSE06 relaxation, with a search for lower states, in our DFT code, 4 runs (48 atoms): 95 to 719 s each on 8 vCPUs (Intel Xeon).", "HSE06 band edges of the host in our DFT code, 2 runs (8 atoms): 11 s each on 16 vCPUs (AMD EPYC).", "HSE06 relaxation of the host's own cell in our DFT code (8 atoms): 12 s on 8 vCPUs (AMD EPYC).", "DD-RSH-CAM single point, with a search for lower states, in our DFT code (48 atoms): 465 s on 8 vCPUs (Intel Xeon).", "DD-RSH-CAM relaxation, with a search for lower states, in our DFT code, 4 runs (48 atoms): 240 to 926 s each on 8 vCPUs (AMD EPYC, Intel Xeon).", "DD-RSH-CAM band edges of the host in our DFT code, 2 runs (8 atoms): 13 to 14 s each on 16 vCPUs (AMD EPYC).", "DD-RSH-CAM relaxation of the host's own cell in our DFT code (8 atoms): 11 s on 8 vCPUs (AMD EPYC).", "HSE06 single point of a reference in our DFT code, 2 runs (2 to 3 atoms): 5 to 19 s each on 8 vCPUs (AMD EPYC).", "r²SCAN single point, with a search for lower states, in our DFT code, 2 runs (48 atoms): 29 to 66 s each on 8 vCPUs (AMD EPYC, Intel Xeon).", "r²SCAN single point of a reference in our DFT code, 2 runs (2 to 3 atoms): 3 to 7 s each on 8 vCPUs (AMD EPYC, Intel Xeon)."]}